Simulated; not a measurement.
{"formula": "Hf2MnNi9", "space_group": "P4/mmm", "property": "plasma frequency and Fermi velocity", "method": {"name": "r²SCAN", "program": "The DFT code and BoltzTraP2 26.3.1", "known_error": "In our tests on 28 metals, its plasma frequencies missed the measured ones by 13% in the median and were mostly too high, most of all in the magnets Fe and FeSn, at 1.7 and 2.6 times the measured."}, "notes": ["BoltzTraP2 interpolated the bands from 355 irreducible k-points. The sums over the Fermi surface are at 300 K, without spin–orbit coupling. The plasma frequency is Drude's, unscreened. All electrons are taken to have one mean free path λ, which isn't calculated. Correlations that make electrons heavier are left out.", "These are the figures of the magnetic order that is given, and can change much with that order.", "The remaining notes are on the crystal's structure and ground state.", "r²SCAN can give a metal moments that are too large, or that the real one lacks, and can choose the wrong order."], "caution": "The crystal's structure or ground state is in some doubt; see the notes after the results.", "structure": {"cell": {"a": 3.659, "c": 10.904}, "sites": [["Hf", "2g", 0, 0, 0.3277], ["Mn", "1a", 0, 0, 0], ["Ni", "1c", 0.5, 0.5, 0], ["Ni", "2e", 0, 0.5, 0.5], ["Ni", "2h", 0.5, 0.5, 0.3307], ["Ni", "4i", 0, 0.5, 0.1579]], "relaxed_in": "r²SCAN", "starting_structure": "a calculated one from the Alexandria database"}, "values": {"plasma_frequency_eV": 3.22, "rms_fermi_velocity_1e5_m_per_s": 3.53, "resistivity_times_mean_free_path_1e-16_ohm_m2": 20.3, "lowest_plasma_frequency_eV": 2.41, "highest_plasma_frequency_eV": 3.56, "resistivity_times_mean_free_path_along_best_axis_1e-16_ohm_m2": 16.6, "resistivity_times_mean_free_path_along_worst_axis_1e-16_ohm_m2": 37.0, "spin_polarisation_of_current_percent": 25}, "ground_state": {"method": "r²SCAN", "program": "dft", "energy_above_hull_meV_per_atom": 38, "magnetic_order": "ferromagnetic", "kind_of_order_is_decided_in_this_method": false}, "notes_on_the_results": {"notes": ["The plasma frequency is 3.56 eV in the ab plane and 2.41 along c, with a root mean square of 3.22.", "The resistivity times λ is 16.6 × 10⁻¹⁶ Ω m² in the ab plane and 37.0 along c, with a harmonic mean of 20.3.", "The mean plasma frequency is 2.55 eV for the majority spin and 1.97 eV for the minority spin, which add in squares. In these sums the two spins have 0.15 and 0.24 states per eV and atom, with root-mean-square velocities of 4.46 and 2.77 × 10⁵ m/s. With one relaxation time, the current's spin polarisation is 25%, in favour of the majority spin.", "The remaining notes are on the crystal's structure and ground state.", "The magnetic order is undecided, since the lowest states are too close to rank with confidence."]}, "run_times": {"this_property": ["r²SCAN single point with band energies, 5 runs (12 atoms, 784 k-points, spin-polarised): from 29 s (bands at 140 k-points) to 58 s (bands at 320 k-points) on 16 vCPUs (AMD EPYC), summing to 3.6 min.", "BoltzTraP2, band interpolation and Boltzmann transport, 3 runs (12 atoms): from 9 s (17 bands, 60 irreducible k-points) to 15 s (18 bands, 355 irreducible k-points) on 4 vCPUs (Intel Xeon), summing to 35 s.", "Together these used 59 vCPU-minutes."]}}